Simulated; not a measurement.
{"formula": "CdS", "space_group": "P6_3mc", "property": "spin–orbit splittings at the band edges", "method": {"name": "r²SCAN with spin–orbit coupling", "program": "dft", "known_error": "In our tests on 11 semiconductors with no atom heavier than tellurium, r²SCAN's split-off energies were typically 5% under the measured ones (in Carrier and Wei, arXiv:cond-mat/0403409), while its gaps are usually too narrow, and its spin splittings have had only one test against measurement (Sakano et al., arXiv:1205.3005)."}, "notes": ["The bands, and so the gap, were made self-consistent with spin–orbit coupling, with no atom moved.", "The remaining notes are on the crystal's structure and ground state.", "A crystal with this formula and space group has been made, but this one began from another, predicted structure, and needn't have the same arrangement of atoms.", "The gap in r²SCAN+rVV10 is typically 20 to 30% too narrow, by our tests."], "values": {"r²SCAN_gap_without_the_coupling_eV": 1.62, "r²SCAN_gap_with_the_coupling_eV": 1.61, "valence_top_at": "Γ", "conduction_bottom_at": "Γ", "valence_spin_splitting_meV": 0, "valence_spin_splitting_coefficient_α_eV_Å": "under 0.05", "conduction_spin_splitting_meV": 0, "conduction_spin_splitting_coefficient_α_eV_Å": "under 0.05"}, "measured": ["Measured on CdS (phase not stated): band gap 2.4 eV (bulk macrocrystals).", "Measured on CdS (β): band gap 2.5 eV (single crystal).", "Measured on CdS (sphalerite, F-43m): band gap 2.4 eV."], "structure": {"cell": {"a": 4.141, "c": 13.489}, "sites": [["Cd", "2a", 0, 0, 0], ["Cd", "2b", "1/3", "2/3", 0.2502], ["S", "2a", 0, 0, 0.188], ["S", "2b", "1/3", "2/3", 0.4382]], "relaxed_in": "r²SCAN+rVV10", "starting_structure": "a calculated one from the Alexandria database"}, "ground_state": {"method": "r²SCAN+rVV10", "program": "dft", "energy_above_hull_meV_per_atom": 0, "magnetic_order": "none"}, "notes_on_the_results": {"notes": ["Without the coupling, the valence edge at Γ has three levels within 20 meV. With it, the second pair of levels there lies 9.4 meV lower than the first, and the third 50 meV lower. The closest fit to one threefold level has a split-off energy of 42 meV. That doesn't count as a value, since unrelated levels can fit so small an energy by chance.", "Without the coupling, the conduction edge isn't a threefold level that lies clear of the other bands, so it gets no split-off energy.", "Spins at the valence edge: the band's two branches lie within 1 meV of each other. Near Γ they have no splitting that is linear in k, or one with a coefficient under 0.05 eV Å.", "Spins at the conduction edge: the band's two branches lie within 1 meV of each other. Near Γ they have no splitting that is linear in k, or one with a coefficient under 0.05 eV Å."]}, "run_times": {"this_property": ["r²SCAN single point, 2 runs (8 atoms): 5 s (72 k-points) and 13 s (243 k-points) on 4 vCPUs (AMD EPYC).", "r²SCAN single point with band energies, 2 runs (8 atoms, 72 k-points): 8 s (bands at 46 k-points) and 9 s (bands at 3 k-points) on 4 vCPUs (AMD EPYC).", "r²SCAN+SOC single point with band energies (8 atoms, 72 k-points, with a search for the band edges over many further k-points): 18 s on 16 vCPUs (AMD EPYC).", "Together these used 7.1 vCPU-minutes."]}}